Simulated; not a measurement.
{"material": "amorphous Ge₄₄As₂₀Te₃₆", "family": "selector and phase-change alloys", "design": {"base": "Ge", "second": "As", "second_percent": 20, "third": "Te", "third_percent": 36, "fourth": null, "fourth_percent": 0}, "nominal_atomic_percent": {"As": 20.0, "Ge": 44.0, "Te": 36.0}, "method": "A learned potential (a NEP) cooled 6 melts of about 100 atoms (starting temperature 1200 K) at 0.7 K/ps, under 0.3 GPa, and another, PET-MAD, annealed them. r²SCAN+rVV10 then relaxed each glass's atoms and volume at 0 K. The melts were cooled under a load, which was chosen to bring six trial glasses near their measured densities. So fast a quench leaves more disorder than a real glass has, and the composition may really crystallise or unmix. The cells were relaxed in r²SCAN+rVV10 at one k-point, without spin, first by VASP and then more tightly by our DFT code, which moved a cell's atoms by up to 0.99 Å. The density, the neighbours, the spectrum and HSE06's levels are our DFT code's, of the cells as it left them. The moduli, the formation energy and any dielectric constant are VASP's, of the cells as VASP had left them. A cell counts as relaxed if no force is over 0.15 eV/Å. A learned potential proposes how the ions follow a strain or a field, and directions in which it slides are pinned. That can leave one cell's modulus a fifth too high. The moduli are Voigt's averages, an upper bound. Neighbours are counted within 0.4 Å of the sum of their covalent radii but not across four-membered rings, and their means are over the atoms. The mean bond length averages each kind of bond's median. The formation energy is from the elements' crystals and molecules, whose runs had their own cutoff and k-meshes, with no correction. The electrons' responses are plain r²SCAN's. The spectrum is our DFT code's, of independent electrons on a 2×2×2 mesh, with the empty bands raised by HSE06's shift. Tauc's line is fitted where α is 100,000 to 400,000 per cm. The index is at 1550 nm, from that spectrum alone. The index leaves out the defects' absorption, below the Tauc gap or under 0.25 eV in r²SCAN. A nearly gapless cell's index can be a fifth from the others'. In plain r²SCAN the mean gap of the cells is 0.41 eV at Γ, but 0.17 eV on the spectrum's mesh, so a gap at Γ can overstate a cell's band gap.", "check_against_measurements": {"summary": "Against measurements on chalcogenide films and glasses, this method's mean error, and its root-mean-square error in a change, were: density 3% low and 4% (32 cases, and 1 with no value); Young's modulus 14% low and 20% (32 cases); index 7% high and 11% (18 cases); dielectric constant κ 4% high and 24% (8 cases, and 2 with no value); Tauc gap 22% low and 29% (27 cases). Over amorphous materials of all sorts, they were 1% high and 2% for 50 bond lengths, and 1% high and 13% for 53 coordination numbers. Between like materials the Tauc gap did no better than predicting no change. There were too few cases to judge dielectric constant κ. No formation energy or thermal conductivity was compared. The check didn't have our DFT code's relaxation, spectra and levels, so the errors with those are untested.", "properties": {"density": {"bar": "met", "least_change_taken_as_resolved": "10%"}, "Young's modulus": {"bar": "missed, with an error in a change of 20%, against a bar of 13% and 44% for predicting no change", "least_change_taken_as_resolved": "22%"}, "refractive index": {"bar": "missed, with an error in a change of 11%, against a bar of 3.5% and 22% for predicting no change", "least_change_taken_as_resolved": "13%"}, "mean bond length": {"bar": "missed, with an error in a change of 2.7% among films, against a bar of 2% and 22% for predicting no change", "least_change_taken_as_resolved": "4%"}, "mean coordination number": {"bar": "missed, with an error in a change of 13% (15% among films), against a bar of 10% and 69% for predicting no change", "least_change_taken_as_resolved": "17%"}}, "failed": {"Tauc gap, between like materials": "an error in a change of 29%, against a bar of 9% and 24% for predicting no change"}}, "density_g_per_cm3": {"mean": 5.347, "standard_error": 0.037, "cells": 6}, "youngs_modulus_gpa": null, "refractive_index": {"mean": 4.574, "standard_error": 0.13, "cells": 6}, "tauc_gap_ev": {"mean": 0.415, "standard_error": 0.046, "cells": 6}, "mean_coordination": {"mean": 3.08, "standard_error": 0.013, "cells": 6}, "mean_bond_length_angstrom": {"mean": 2.597, "standard_error": 0.006, "cells": 6}, "formation_energy_ev_per_atom": {"mean": 0.084, "standard_error": 0.002, "cells": 6}, "reuss_lower_bound_on_youngs_modulus_gpa": null, "neighbours": {"As": {"As": {"number": 0.933, "median_distance_angstrom": 2.482}, "Ge": {"number": 1.967, "median_distance_angstrom": 2.49}, "Te": {"number": 0.233, "median_distance_angstrom": 2.652}}, "Ge": {"As": {"number": 0.894, "median_distance_angstrom": 2.49}, "Ge": {"number": 0.97, "median_distance_angstrom": 2.529}, "Te": {"number": 1.799, "median_distance_angstrom": 2.679}}, "Te": {"As": {"number": 0.13, "median_distance_angstrom": 2.652}, "Ge": {"number": 2.199, "median_distance_angstrom": 2.679}}}, "spectrum": {"note": "Near and below the gap it includes the defect states that so fast a quench leaves. There one cell's transition can dominate, and so coarse a mesh can exaggerate it. Points that those lowest transitions dominate are left out.", "photon_energy_ev": [0.9, 1.4, 1.9, 2.4, 2.9, 3.4], "epsilon_2": [8.003, 10.773, 13.117, 14.593, 16.225, 16.866]}, "each_cells_hse06_gap_between_levels_at_gamma_ev": [0.801, 0.439, 0.447, 0.62, 0.649, 0.63], "hse06_shift_of_the_spectrum_ev": 0.262, "each_cells_refractive_index": [4.485, 5.013, 4.154, 4.312, 4.837, 4.621], "static_dielectric_constant": null, "notes_on_the_results": {"why_null": "Values of youngs_modulus_gpa and reuss_lower_bound_on_youngs_modulus_gpa that aren't known to be sound are left out.", "remarks": ["Cell 2 gave no response to a field. As VASP had left it, its gap in r²SCAN is under 0.25 eV, which is too narrow for a finite field.", "Cell 3 gave no response to a field. As VASP had left it, its gap in r²SCAN is under 0.25 eV, which is too narrow for a finite field.", "Cell 4 gave no response to a field. As VASP had left it, its gap in r²SCAN is under 0.25 eV on the spectrum's finer mesh, which is too narrow for a finite field, and its response is left out.", "HSE06's highest filled and lowest empty levels at Γ may be a defect's.", "HSE06's shift is how much further apart it puts the six levels on each side of the gap, on average, than r²SCAN does.", "Tauc's line is fitted to the cells' mean r²SCAN spectrum of independent electrons, raised by HSE06's shift, where α is 100,000 to 400,000 cm⁻¹.", "The cells that have a spectrum have a mean density of 5.347 g/cm³.", "These cells' mean spectrum absorbs at the index's wavelength (α is about 60,000 cm⁻¹), so that figure is the real part."]}, "run_times": ["melt and quench on a learned NEP in LAMMPS, and an anneal on PET-MAD-S 1.6, 6 runs (100 atoms): 847 to 887 s each on 4 vCPUs (AMD EPYC).", "r²SCAN+rVV10 relaxation in our DFT code, 6 runs (100 atoms): 58 to 175 s each on 8 vCPUs (AMD EPYC, Intel Xeon).", "r²SCAN optical spectrum and HSE06 levels in our DFT code, 6 runs (100 atoms): 126 to 180 s each on 16 vCPUs (AMD EPYC, Intel Xeon)."]}